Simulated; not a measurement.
{"formula": "LaRh4Bi", "space_group": "F-43m", "property": "relaxed structure and formation energy", "method": {"name": "r²SCAN", "program": "dft", "known_error": "On alloys and other crystals with few anions or none in our tests, it missed measured formation enthalpies by 0.05 eV per atom and volumes by 1.5% on average. Its competing phases and elements may have used any of our builds. Put on one zero, their energies agreed within 0.13 meV per atom in nine of ten, but about one magnetic run in fifty ended in another state."}, "notes": ["A learned potential took the relaxation's first steps, and DFT finished it. No distortion of lower symmetry was looked for, except any that an order of spins or orbitals brings, so the crystal may be unstable against one.", "The values with spin–orbit coupling rest on a further run, with no atom moved. All the others leave it out. In our tests on four compounds of Pb, formation energies lay 0.12 eV per atom below measured enthalpies on average without the coupling, and 0.03 below with it.", "The hull is built from a list of measured and predicted phases of these elements, in the same method. Most of those were relaxed by a learned potential and then loosely by DFT, which in a few left the potential's cell as it was.", "In our tests the cohesive energies of 22 transition metals missed by 0.4 eV per atom on average, and a compound carries its elements' errors in proportion.", "Without spin–orbit coupling, which lowers free atoms of Tl, Pb, Bi and Po, the cohesive energy is too high.", "The states at the Fermi level are averaged over about 0.1 eV.", "The formation energy is relative to double hcp La, fcc Rh and rhombohedral Bi.", "Our list of phases has no other structure of this formula, so none was compared."], "structure": {"cell": {"a": 7.607}, "sites": [["La", "4a", 0, 0, 0], ["Rh", "16e", 0.6237, 0.6237, 0.6237], ["Bi", "4c", 0.25, 0.25, 0.25]], "relaxed_in": "r²SCAN", "before_relaxation": {"source": "a calculated one from the Alexandria database", "space_group": "F-43m", "cell": {"a": 7.666}, "sites": [["La", "4a", 0, 0, 0], ["Rh", "16e", 0.624, 0.624, 0.624], ["Bi", "4c", 0.25, 0.25, 0.25]]}}, "values": {"formation_energy_eV_per_atom": -0.353, "energy_above_hull_meV_per_atom": 101, "cohesive_energy_eV_per_atom": 5.02, "band_gap_eV": 0.0, "states_at_fermi_level_per_eV_per_atom": 0.48, "unenhanced_sommerfeld_coefficient_mJ_per_K2_per_mol_of_atoms": 1.13, "density_g_per_cm3": 11.46, "volume_Å3_per_atom": 18.34, "magnetic_order": "none", "formation_energy_with_spin_orbit_eV_per_atom": -0.318, "band_gap_with_spin_orbit_eV": 0.0, "states_at_fermi_level_with_spin_orbit_per_eV_per_atom": 0.61, "dimensions_of_bonding": 3, "is_polar": false, "nearest_neighbours_Å": {"Rh–Rh": 2.66, "Rh–Bi": 3.15, "La–Rh": 3.16}, "neighbours": {"La": "12 Rh at 3.16 Å and 4 Bi at 3.29 Å", "Rh": "6 Rh (3 at 2.66 and 3 at 2.72 Å), 3 Bi at 3.15 Å and 3 La at 3.16 Å [icosahedron]", "Bi": "12 Rh at 3.15 Å and 4 La at 3.29 Å"}, "lowest_mixture_of_other_formulas": [{"formula": "La2Rh3Bi2", "space_group": "I2_13", "share_of_atoms": 0.583, "formation_energy_eV_per_atom": -0.778, "structure_is_from": "Alexandria"}, {"formula": "Rh", "share_of_atoms": 0.417}], "energy_above_that_mixture_meV_per_atom": 101}, "notes_on_the_results": {"notes": ["No lower state came from starting with parallel spins."]}, "run_times": {"relaxation_and_ground_state": ["The learned potential PET-MAD, first guess at the structure, which DFT may not use (6 atoms): 13 s on 4 vCPUs (AMD EPYC).", "r²SCAN single point, 5 runs (6 atoms): from 6 s (7×7×7 k-mesh, light settings) to 10 s (7×7×7 k-mesh, spin-polarised, light settings) on 4 vCPUs (AMD EPYC), summing to 44 s.", "r²SCAN relaxation (6 atoms, 7×7×7 k-mesh, 4 steps): 11 s on 4 vCPUs (AMD EPYC).", "r²SCAN single point with band energies (6 atoms, 432 k-points, bands at 72 k-points): 14 s on 4 vCPUs (AMD EPYC).", "r²SCAN single point with density of states (6 atoms, 6×6×6 k-mesh, 12×12×12 k-mesh for the density of states): 12 s on 4 vCPUs (AMD EPYC).", "r²SCAN+SOC single point with density of states (6 atoms, 6×6×6 k-mesh, 12×12×12 k-mesh for the density of states): 11 s on 16 vCPUs (AMD EPYC).", "Together these used 9.2 vCPU-minutes."]}}